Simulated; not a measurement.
{"formula": "CrFe5", "space_group": "Cmmm", "property": "orbital make-up of the electronic states", "method": {"name": "r²SCAN, with Löwdin's projections of the states", "program": "our DFT code", "known_error": "In our tests on 61 crystals, our DFT code and VASP agreed within 0.05 eV on a centre and 1 point on a share nine times in ten, but another choice of orbitals often changes a share by 10 to 60% of itself, and typically moves a centre by 0.1 eV, or by 0.3 for an early metal's d and 0.7 for a metal's p."}, "notes": ["Our DFT code projects the states on free atoms' orbitals, made orthogonal by Löwdin's method, and our own script averages over energy, so counts and shares are approximate.", "A shell's centre is the mean energy of the middle 80% of its filled states, over all its element's atoms, and its marks are the means around their 10% and 90% points. Its count includes its share of the bonds, so a formally empty shell has one too.", "Energies are from the Fermi level, and states are counted down to −12 eV, or −17 for Cr 3d. A shell may have gaps between its marks, so its centre is a mean and needn't be a level. Weight in a distant band can pull a mark far out, and the centre too.", "Densities of states are of both spins, and are converged to about 5%, except beside narrow peaks and in dips. Those at the Fermi level are averaged over about 0.1 eV, so beside a steep edge they take in its tail.", "The rest of the states lies in shells that aren't named, such as most elements' outer s, or in no orbital, as between the atoms. Most metals' empty p shells aren't projected on, so their neighbours' counts and shares take in part of that weight.", "The remaining notes are on the crystal's structure and ground state.", "r²SCAN puts the magnetic metals Cr, Fe and Co too low in energy beside many of their compounds, so one that has been made can seem unstable, most of all where that element is among its competing phases.", "r²SCAN can give a metal moments that are too large, or that the real one lacks, and can choose the wrong order."], "caution": "The crystal's structure or ground state is in some doubt; see the notes after the results.", "values": {"filled_shells": {"Cr 3d": {"electrons_per_atom": 5.1, "centre_eV": -3.09, "lower_mark_eV": -4.7, "upper_mark_eV": -1.0}, "Fe 3d": {"electrons_per_atom": 6.7, "centre_eV": -2.73, "lower_mark_eV": -4.7, "upper_mark_eV": -1.0}}, "states_at_the_fermi_level_per_eV_per_atom": 0.54, "mean_states_per_eV_per_atom_in_ranges_from_the_fermi_level": {"−1.5 to 0 eV": 0.95, "−0.3 to 0 eV": 0.52, "0 to 0.3 eV": 0.6, "0 to 1.5 eV": 1.03}, "shares_at_the_fermi_level_percent": {"Fe 3d": 61, "Cr 3d": 27, "the rest": 12}, "states_at_the_fermi_level_per_eV_per_atom_of_its_element": {"Cr 3d": 0.87, "Fe 3d": 0.39}}, "structure": {"cell": {"a": 2.905, "b": 12.08, "c": 4.025}, "sites": [["Cr", "2a", 0, 0, 0], ["Fe", "2c", 0.5, 0, 0.5], ["Fe", "4i", 0, 0.3323, 0], ["Fe", "4j", 0, 0.1668, 0.5]], "relaxed_in": "r²SCAN", "starting_structure": "a calculated one from the Alexandria database"}, "ground_state": {"method": "r²SCAN", "program": "our DFT code", "energy_above_hull_meV_per_atom": 68, "magnetic_order": "ferrimagnetic"}, "notes_on_the_results": {"notes": ["Within 1.5 eV of the Fermi level the density of states, per eV and atom and averaged over about 0.1 eV, is highest (1.40) at −1.20 eV. Within 1.5 eV of the Fermi level it is lowest (0.49) at −0.25 eV.", "The remaining notes are on the crystal's structure and ground state.", "The crystal's relaxation moved far from the starting structure."]}, "run_times": {"this_property": ["Our DFT code, r²SCAN single point with density of states (6 atoms, 1,521 k-points, 8,464-point k-mesh for the density of states, spin-polarised): 1.8 min on 16 vCPUs (Intel Xeon)."]}}